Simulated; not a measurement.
{"formula": "Ca2Pd6Sb3", "space_group": "P-62m", "property": "optical response and colour of a metal", "method": {"name": "r²SCAN", "program": "dft", "known_error": "In our tests on 21 metals, its reflectance near 633 nm missed the measured one by 4 percentage points in the median, but by 19 to 28 in copper, TiN and AuAl₂, and in an earlier test by 38 in VN."}, "notes": ["The spectrum is that of independent particles, without local fields or spin–orbit coupling. The free electrons' damping isn't calculated, but taken as 0.1 eV. The transitions between bands are smeared by 0.1 eV, and their lifetimes, which would smooth peaks and dips, are left out.", "A reflectance is a flat surface's at normal incidence, and the colour is that of its mirror reflection in daylight. They and ε are means over polarisations. The film is free-standing and has that mean ε, and the sunlight is AM1.5G. The sphere is far smaller than the wavelength, and a value for a range is a mean over photon energy. The dip is the lowest clear local minimum from 390 to 750 nm, and its place is only rough.", "The lowest plasmon is taken as the first energy at which ε₁ rises through zero with an ε₂ under 2, or under 5 if that zero is sharp. The strongest peak of energy loss can lie far higher. Over 8 eV ε₁ often grazes zero, so the plasmon can be many eV wide, and another zero could have counted. Its energy hasn't been tested against measurement."], "structure": {"cell": {"a": 7.675, "c": 4.519}, "sites": [["Ca", "2c", "1/3", "2/3", 0], ["Pd", "3f", 0.2064, 0, 0], ["Pd", "3g", 0.7153, 0, 0.5], ["Sb", "3g", 0.3777, 0, 0.5]], "relaxed_in": "r²SCAN", "starting_structure": "a guess, made by putting other elements into a known structure and scaling its cell"}, "values": {"unscreened_plasma_energy_of_free_electrons_eV": 2.98, "least_unscreened_plasma_energy_over_polarisations_eV": 2.77, "polarisation_of_plasmon_and_onset": "along c", "lowest_plasmon_eV": 11.11, "interband_onset_eV": null, "reflectance_percent": {"450 nm": 57, "550 nm": 56, "633 nm": 54, "650 nm": 53}, "permittivity_at_633_nm": {"ε1": -0.18, "ε2": 19}, "dip_in_reflectance": {"wavelength_nm": 670, "reflectance_percent": 52}, "interband_ε2": {"0.5 eV": 42, "0.75 eV": 41, "1 eV": 29, "1.25 eV": 32, "1.5 eV": 26, "2 eV": 19, "3 eV": 8.6, "5 eV": 5.2}, "plasmonic_quality_−ε1/ε2_at_633_nm": 0.01, "colour_CIELAB": {"L*": 79, "a*": -1, "b*": -1, "C*": 1}, "sunlight_absorbed_by_an_opaque_piece_percent": 44, "daylight_through_a_10_nm_film_percent": 25, "width_of_hyperbolic_range_eV": 0.0, "absorption_of_a_small_sphere_in_water_um2_per_um3": {"400 to 700 nm": 20, "700 to 1350 nm": 5.5}, "mean_interband_ε2_from_800_to_2500_nm": 34}, "ground_state": {"method": "r²SCAN", "program": "dft", "energy_above_hull_meV_per_atom": 67, "magnetic_order": "none"}, "notes_on_the_results": {"notes": ["The free electrons' plasma energy is 2.98 eV (2.8 across c and 3.3 along c). The plasmon is given for light polarised along c, where the crystal conducts best. That polarisation's ε₁ first rises through zero at 0.95 eV, but with an ε₂ of 20 that is too damped to count as a plasmon. The lowest zero that is sharp, or has little loss, is the plasmon at 11.11 eV.", "Up to 8 eV, the mean ε₂ of the transitions between bands has a local peak of 41 at 0.6 eV. For light polarised along c, the ε₂ of the transitions between bands is already over 1 at 0.3 eV, the lowest energy that is looked at, so no onset is given. A clear window, in which it stays under 1 just above the plasmon, is looked for only where the plasmon lies under 5 eV.", "At 633 nm, by axis, ε is −3.8 + 20i across c and 7.1 + 16i along c. Depending on the polarisation, it reflects 58% across c and 45% along c, a contrast of 12 points by the unrounded values.", "The absorption of a small sphere of it in water has no strong, clear peak between 0.5 and 5 eV, but rises to 69 μm² per μm³ by 5 eV. The sphere's plasmon needs ε₁ near −3.5 and a small ε₂.", "From 3.47 eV to 4.75 eV, ε₁ is negative for one polarisation and positive for another, and that is the widest of several such stretches. But to count as hyperbolic it has to be larger in size than ε₂ in both, and no such range is 0.05 eV wide. Within that stretch it comes nearest at 3.63 eV, where ε is −1.9 + 5.6i across c and 1.6 + 4.6i along c."]}, "run_times": {"this_property": ["r²SCAN single point with independent-particle optics (11 atoms, 360 k-points, 194 bands, k·p interpolation between the k-points): 3.5 min on 4 vCPUs (Intel Xeon)."]}}